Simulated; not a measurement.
{"formula": "ZnFeF5", "space_group": "P2_1/c", "property": "orbital make-up of the electronic states", "method": {"name": "r²SCAN+U (U = 2.5 eV on Fe), with Löwdin's projections of the states", "program": "our DFT code", "known_error": "In our tests on eleven compounds of Cr to Ni, VASP's U, which acts on other orbitals than our DFT code's, gave the d states 1 to 9 points more of the valence edge, in one made the lowest empty state another band's, and moved the d states' centre up by up to 0.4 eV and the anion's p down by up to 0.6 in the five where those were compared, while another choice of orbitals often changes a share by 10 to 60% of itself."}, "notes": ["Our DFT code projects the states on free atoms' orbitals, made orthogonal by Löwdin's method, and our own script averages over energy, so counts and shares are approximate.", "A shell's centre is the mean energy of the middle 80% of its filled states, over all its element's atoms, and its marks are the means around their 10% and 90% points. Its count includes its share of the bonds, so a formally empty shell has one too.", "What a shell has below the lowest energy that is counted, as in the 2s bands of N, O and F, is left out, so its count can be short.", "In our tests against measurement (in arXiv:1505.05245 and arXiv:2007.11150), r²SCAN put the d states of Zn and Cd 1.6 to 3.2 eV too high.", "Energies are from the valence-band top, and states are counted down to −12 eV, or −17 for Zn 3d. A shell may have gaps between its marks, so its centre is a mean and needn't be a level. Weight in a distant band can pull a mark far out, and the centre too.", "The U lowers the filled states of the shell that it acts on and raises the empty ones, so these figures depend on its size.", "The shares of the highest filled and the lowest empty state are means over any states that are degenerate with them. Those within 0.3 eV can differ, since a flatter band nearby can outweigh that state.", "The rest of the states lies in shells that aren't named, such as most elements' outer s, or in no orbital, as between the atoms. Most metals' empty p shells aren't projected on, so their neighbours' counts and shares take in part of that weight.", "The remaining notes are on the crystal's structure and ground state.", "In our tests on five chlorides and bromides, the gap in r²SCAN with a U was up to 1.5 eV too narrow. We have tested no fluoride, whose gap may be several eV too narrow.", "r²SCAN+U can choose the wrong magnetic order, or give one to a crystal that really has none."], "values": {"filled_shells": {"Zn 3d": {"electrons_per_atom": 9.9, "centre_eV": -3.15, "lower_mark_eV": -4.7, "upper_mark_eV": -1.2}, "Fe 3d": {"electrons_per_atom": 5.5, "centre_eV": -5.48, "lower_mark_eV": -7.0, "upper_mark_eV": -1.7}, "F 2p": {"electrons_per_atom": 5.7, "centre_eV": -2.71, "lower_mark_eV": -5.3, "upper_mark_eV": -1.1}}, "shares_within_0.3_eV_of_the_valence_band_top_percent": {"F 2p": 62, "Zn 3d": 22, "Fe 3d": 14, "the rest": 2}, "shares_within_0.3_eV_of_the_conduction_band_bottom_percent": {"Fe 3d": 92, "F 2p": 8, "the rest": 1}, "shares_of_the_highest_filled_state_percent": {"F 2p": 61, "Zn 3d": 21, "Fe 3d": 16, "the rest": 2}, "shares_of_the_lowest_empty_state_percent": {"Fe 3d": 92, "F 2p": 7, "the rest": 1}}, "structure": {"cell": {"a": 5.102, "b": 9.712, "c": 7.465, "beta": 108.78}, "sites": [["Zn", "4e", -0.0092, -0.0063, 0.2763], ["Fe", "4e", 0.407, 0.2394, 0.1246], ["F", "4e", 0.1018, 0.1152, 0.1019], ["F", "4e", 0.1537, 0.108, 0.5177], ["F", "4e", 0.2763, 0.6439, 0.8333], ["F", "4e", 0.3603, 0.5874, 0.2794], ["F", "4e", 0.3619, 0.1931, 0.8618]], "relaxed_in": "r²SCAN+U (U = 2.5 eV on Fe)", "starting_structure": "a calculated one from the Alexandria database"}, "ground_state": {"method": "r²SCAN+U", "program": "our DFT code", "energy_above_hull_meV_per_atom": 54, "magnetic_order": "antiferromagnetic"}, "run_times": {"this_property": ["Our DFT code, r²SCAN+U single point with density of states (56 atoms, 36 k-points, 288-point k-mesh for the density of states, spin-polarised): 7.3 min on 16 vCPUs (AMD EPYC)."]}}